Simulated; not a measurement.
{"formula": "Ba2Sn8Sb", "space_group": "P-1", "property": "plasma frequency and Fermi velocity", "method": {"name": "r²SCAN", "program": "The DFT code and BoltzTraP2 26.3.1", "known_error": "In our tests on 28 metals, its plasma frequencies missed the measured ones by 13% in the median and were mostly too high, most of all in the magnets Fe and FeSn, at 1.7 and 2.6 times the measured."}, "notes": ["BoltzTraP2 interpolated the bands from 7183 irreducible k-points. The sums over the Fermi surface are at 300 K, without spin–orbit coupling. The plasma frequency is Drude's, unscreened. All electrons are taken to have one mean free path λ, which isn't calculated. Correlations that make electrons heavier are left out.", "The remaining notes are on the crystal's structure and ground state.", "r²SCAN puts grey tin, the reference for Sn, about 0.1 eV per atom too far below white tin, the metal (against the real difference in Mehl et al., arXiv:2010.07168). So a metal's formation energy can be about 0.1 eV too high for each Sn atom, as our fit to measured intermetallics also finds, with a wide scatter. That changes its energy above the hull only where elemental Sn is a competing phase."], "structure": {"cell": {"a": 6.699, "b": 6.782, "c": 9.092, "alpha": 70.36, "beta": 76.94, "gamma": 61.7}, "sites": [["Ba", "2i", 0.2473, 0.5699, 0.3457], ["Sn", "2i", 0.0133, 0.738, 0.7642], ["Sn", "2i", 0.2815, 0.9751, 0.5058], ["Sn", "2i", 0.3251, 0.2104, 0.7626], ["Sn", "2i", 0.4493, 0.292, 0.0292], ["Sb", "1a", 0, 0, 0]], "relaxed_in": "r²SCAN", "starting_structure": "a calculated one from the Alexandria database"}, "values": {"plasma_frequency_eV": 3.49, "rms_fermi_velocity_1e5_m_per_s": 5.86, "resistivity_times_mean_free_path_1e-16_ohm_m2": 26.0, "lowest_plasma_frequency_eV": 2.76, "highest_plasma_frequency_eV": 4.26, "resistivity_times_mean_free_path_along_best_axis_1e-16_ohm_m2": 18.6, "resistivity_times_mean_free_path_along_worst_axis_1e-16_ohm_m2": 39.4}, "ground_state": {"method": "r²SCAN", "program": "dft", "energy_above_hull_meV_per_atom": 123, "magnetic_order": "none"}, "notes_on_the_results": {"notes": ["The plasma frequency is 4.26 eV at 27° from the normal to the bc plane, 3.28 at 14° from [111] and 2.76 at 23° from [01−1], with a root mean square of 3.49. On their own k-mesh, these sums have 0.42 states per eV and atom at the Fermi level.", "The resistivity times λ is 18.6 × 10⁻¹⁶ Ω m² at 23° from the normal to the bc plane, 27.7 at 14° from [111] and 39.4 at 21° from [01−1], with a harmonic mean of 26.0."]}, "run_times": {"this_property": ["r²SCAN single point with band energies, 12 runs (11 atoms, 144 k-points): from 15 s (bands at 123 k-points) to 90 s (bands at 2,394 k-points) on 16 vCPUs (AMD EPYC), summing to 8.0 min.", "BoltzTraP2, band interpolation and Boltzmann transport, 4 runs (11 atoms, 5 bands): from 4 s (123 irreducible k-points) to 29 s (2,471 irreducible k-points) on 4 vCPUs (AMD EPYC), summing to 44 s.", "BoltzTraP2, band interpolation and Boltzmann transport (11 atoms, 5 bands, 7,183 irreducible k-points): 2.0 min on 32 vCPUs (Intel Xeon).", "Together these used 3.2 vCPU-hours."]}}